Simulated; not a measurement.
{"formula": "MgZnSe2", "space_group": "P-4m2", "property": "band gap's change with temperature", "method": {"name": "the non-adiabatic theory of Allen, Heine and Cardona, with r²SCAN's electrons and harmonic phonons from displaced atoms in a supercell, and a learned potential's thermal expansion", "program": "VASP 6.6.1, with our DFT code for the Born charges, the electronic permittivity and the expansion's effect on the gap; UPET 0.3.1 for the learned potentials; phonopy 4.13.0 to test the phonons; and our own scripts for the force constants, the longest polar waves, Fröhlich's estimate and the expansion", "known_error": "In our tests on tetrahedral group IV, III–V and II–VI semiconductors, 12 slopes near 300 K were typically 12% off measurement, mostly too gentle, and 15 zero-point shifts 40% off (most against the values in Miglio et al., arXiv:2011.12765), mostly too large in size, but other crystals may err far more: in LiH the method missed nearly all of the gap's measured fall from 0 to 300 K."}, "notes": ["Each shift, and each change of the cell, is from the static crystal, whose atoms are at rest. A band edge's shift is positive upward in energy. The edges' wave vectors are the ground state's, and a real or warm crystal may order its valleys otherwise. Excitons, spin–orbit coupling and the phonons' anharmonicity are left out.", "The thermal expansion is by the quasi-harmonic approximation to first order, in the learned potential PET-OMAD, on a structure that the potential relaxed and DFT didn't. Its strains are put on the cell that is given, and DFT gives their effect on the gap.", "Such potentials' expansions are typically 10 to 20% off measurement, and sometimes far more, and they often err on which axis expands more.", "The phonons were calculated in one supercell, of 64 atoms and with one wave vector for its electrons, and interpolated to a mesh of 28×28×20, with a correction for longer polar waves.", "A broadening of the levels by 20 meV leaves the polar phonons' part of the slope unsure by about 20%, and usually too steep.", "The interpolation has the atoms' dipoles but not their quadrupoles, which overstates the piezoelectric coupling to sound, and can steepen the gap's fall by a few hundredths of a meV/K.", "The vibrations are calculated without rVV10, in the cell that was relaxed with it.", "Fröhlich's binding, αħω, is what the field of the polar phonons alone would give a carrier at its band edge, and is only for comparison. Its mass is the square of the mean of √m over directions and over the edge's bands, a polar phonon's energy from the edge.", "The gap at 300 K is the ground state's gap plus the shift, so it has that gap's error.", "The remaining notes are on the crystal's structure and ground state.", "The gap in r²SCAN+rVV10 is typically 20 to 30% too narrow, by our tests."], "caution": "The crystal's structure or ground state is in some doubt; see the notes after the results.", "structure": {"cell": {"a": 4.08, "c": 5.817}, "sites": [["Mg", "1a", 0, 0, 0], ["Zn", "1c", 0.5, 0.5, 0.5], ["Se", "2g", 0, 0.5, 0.2629]], "relaxed_in": "r²SCAN+rVV10", "starting_structure": "an ordered model of a disordered alloy, made by putting other elements into a structure from the Materials Project or the Crystallography Open Database and relaxing it with the learned potential PET-OMat"}, "values": {"slope_at_300_K_meV_per_K": -0.66, "zero_point_shift_meV": -118, "shift_at_300_K_meV": -253, "change_from_0_to_300_K_meV": -135, "band_gap_at_300_K_in_r²SCAN+rVV10_eV": 2.17, "by_vibrations_at_a_fixed_lattice": {"slope_at_300_K_meV_per_K": -0.57, "zero_point_shift_meV": -99, "shift_at_300_K_meV": -224}, "by_thermal_expansion": {"slope_at_300_K_meV_per_K": -0.09, "zero_point_shift_meV": -20, "shift_at_300_K_meV": -29}, "valence_edge_at_a_fixed_lattice": {"at": "Γ", "slope_at_300_K_meV_per_K": 0.32, "zero_point_shift_meV": 62, "shift_at_300_K_meV": 130}, "conduction_edge_at_a_fixed_lattice": {"at": "Γ", "slope_at_300_K_meV_per_K": -0.26, "zero_point_shift_meV": -37, "shift_at_300_K_meV": -94}, "frohlich_coupling": {"hole": 1.3, "electron": 0.55}, "frohlich_binding_meV": {"hole": 46, "electron": 19}, "frohlich_mass_m_e": {"hole": 0.98, "electron": 0.17}, "mean_electronic_permittivity": 5.2, "mean_static_permittivity": 8.0, "mean_polar_phonon_meV": 35, "mean_phonon_meV": 22, "rms_displacement_along_one_axis_pm": {"Mg": {"0 K": 5.9, "300 K": 11.8}, "Zn": {"0 K": 5.0, "300 K": 12.0}, "Se": {"0 K": 4.4, "300 K": 10.6}}, "volume_change_in_a_learned_potential_percent": {"0 K": 0.49, "300 K": 0.77}, "axes_change_at_300_K_in_a_learned_potential_percent": {"a": 0.36, "c": 0.05}}, "ground_state": {"method": "r²SCAN+rVV10", "program": "our DFT code", "energy_above_hull_meV_per_atom": 30, "band_gap_eV": 2.43, "magnetic_order": "none"}, "notes_on_the_results": {"notes": ["A second learned potential, PET-MAD, gives its own expansion, likewise of a structure that it relaxed, which moves the gap by −20 meV at 0 K and −36 meV at 300 K, with a slope of −0.093 meV/K.", "Halving that mesh moves the shifts at 0 and 300 K by 10 and 1 meV, and the slope by 0.04 meV/K.", "In VASP's runs for the vibrations, the gap between the wave vectors of the ground state's edges is 2.47 eV before any shift.", "The remaining notes are on the crystal's structure and ground state.", "Another structure of this formula, one from Alexandria in space group Pna2_1, lies 6 meV per atom below the crystal."]}, "run_times": {"this_property": ["Our DFT code, r²SCAN single point (4 atoms, 150 k-points): 4 s on 4 vCPUs (AMD EPYC).", "Our DFT code, r²SCAN DFPT permittivity and Born charges with their ground state (4 atoms, 150 k-points, further k-points of its own for the field's response): 29 s on 4 vCPUs (AMD EPYC).", "The learned potential PET-OMAD, relaxation, and quasi-harmonic phonons in supercells (4-atom unit cell): 54 s on 4 vCPUs (Intel Xeon).", "Our DFT code, r²SCAN+rVV10 single point, 7 runs (4 atoms, 392 k-points): 7 to 9 s each on 4 vCPUs (AMD EPYC), summing to 54 s.", "Our DFT code, r²SCAN+rVV10 single point with band energies, 7 runs (4 atoms, 96 k-points, bands at 64 k-points): 7 to 8 s each on 4 vCPUs (AMD EPYC), summing to 51 s.", "The learned potential PET-MAD, relaxation, and quasi-harmonic phonons in supercells (4-atom unit cell): 83 s on 4 vCPUs (Intel Xeon)."]}}